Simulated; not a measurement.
{"formula": "VNi15Cu4", "space_group": "P4/mmm", "property": "electric field gradients and quadrupole couplings", "method": {"name": "r²SCAN", "program": "our DFT code", "known_error": "In our tests on 74 crystals, none a known magnet or with a U, 83 quadrupole couplings lay typically 10% from the measured ones, but small ones can be far off, and in four salts with nearly degenerate d orbitals Fe's Mössbauer splittings were mostly 1.6 to 3 times too large."}, "notes": ["The gradients are for atoms at rest. Vzz is the tensor's principal value of largest size. A coupling is the size of eQVzz/h, for the isotope's tabulated quadrupole moment Q (Stone, IAEA, INDC(NDS)-0833, 2021). A site's number counts its element's sites in the structure's order.", "The gradients are those of the magnetic state, whose order, uneven filling of the orbitals or slight distortion can give a site a gradient or an asymmetry that the structure's symmetry forbids. Where it makes a site's atoms differ, the largest is given. An NQR line leaves out the hyperfine field of that order, which would split it.", "The remaining notes are on the crystal's structure and ground state.", "r²SCAN can give a metal moments that are too large, or that the real one lacks, and can choose the wrong order."], "caution": "Some of these results are doubtful; see the notes after them.", "structure": {"cell": {"a": 3.506, "c": 17.447}, "sites": [["V", "1a", 0, 0, 0], ["Ni", "1c", 0.5, 0.5, 0], ["Ni", "2e", 0, 0.5, 0.5], ["Ni", "2h", 0.5, 0.5, 0.2003], ["Ni", "2h", 0.5, 0.5, 0.4003], ["Ni", "4i", 0, 0.5, 0.0991], ["Ni", "4i", 0, 0.5, 0.3003], ["Cu", "2g", 0, 0, 0.2009], ["Cu", "2g", 0, 0, 0.4001]], "relaxed_in": "r²SCAN", "starting_structure": "a calculated one from the Alexandria database"}, "values": {"sites": {"V": {"Vzz_1e21_V_per_m2": -0.18, "asymmetry": 0.0, "isotope": "51V", "quadrupole_coupling_size_MHz": 0.226, "highest_NQR_line_MHz": 0.048}, "Ni1": {"Vzz_1e21_V_per_m2": -4.5, "asymmetry": 0.0, "isotope": "61Ni", "quadrupole_coupling_size_MHz": 17.6, "highest_NQR_line_MHz": 8.82}, "Ni2": {"Vzz_1e21_V_per_m2": 1.54, "asymmetry": 0.09, "isotope": "61Ni", "quadrupole_coupling_size_MHz": 6.03, "highest_NQR_line_MHz": 3.02}, "Ni3": {"Vzz_1e21_V_per_m2": 2.31, "asymmetry": 0.0, "isotope": "61Ni", "quadrupole_coupling_size_MHz": 9.04, "highest_NQR_line_MHz": 4.52}, "Ni4": {"Vzz_1e21_V_per_m2": 1.46, "asymmetry": 0.0, "isotope": "61Ni", "quadrupole_coupling_size_MHz": 5.71, "highest_NQR_line_MHz": 2.85}, "Ni5": {"Vzz_1e21_V_per_m2": -1.31, "asymmetry": 0.5, "isotope": "61Ni", "quadrupole_coupling_size_MHz": 5.14, "highest_NQR_line_MHz": 2.68}, "Ni6": {"Vzz_1e21_V_per_m2": 1.55, "asymmetry": 0.18, "isotope": "61Ni", "quadrupole_coupling_size_MHz": 6.05, "highest_NQR_line_MHz": 3.04}, "Cu1": {"Vzz_1e21_V_per_m2": 0.35, "asymmetry": 0.0, "Vzz_axis": "along c", "isotope": "63Cu", "quadrupole_coupling_size_MHz": 1.84, "highest_NQR_line_MHz": 0.921}, "Cu2": {"Vzz_1e21_V_per_m2": 0.04, "asymmetry": 0.0, "Vzz_axis": "along c", "isotope": "63Cu", "quadrupole_coupling_size_MHz": 0.218, "highest_NQR_line_MHz": 0.109}}}, "ground_state": {"method": "r²SCAN", "program": "our DFT code", "energy_above_hull_meV_per_atom": 40, "magnetic_order": "ferromagnetic", "kind_of_order_is_decided_in_this_method": false}, "notes_on_the_results": {"notes": ["At Cu2, a coarser mesh of k-points changes the gradient by 36%.", "By Löwdin's projections, Cu1's d orbitals hold 9.75 electrons, and dxy + dx²−y² − (dxz + dyz)/2 − dz² is 0.00, with z along the axis of Vzz; Cu2's d orbitals hold 9.73 electrons, and dxy + dx²−y² − (dxz + dyz)/2 − dz² is 0.00, with z along the axis of Vzz. These counts move charge from anions to cations, so they compare only between sites with like neighbours, and to about 0.03 electron. A positive imbalance makes Vzz more positive, but uneven p orbitals, which aren't counted, often outweigh it.", "The gradient at Ni1, Ni2, Ni3, Ni4, Ni5 and Ni6 is less sure than the known error says. In our repeats of gradients over 0.3 × 10²¹ V/m² that passed our other checks, our DFT code's and VASP's sizes differed by over a quarter at 17 of 48 sites of Ni and 12 of 44 of Ir, against 4% of all others.", "At V, Ni1, Ni2, Ni3, Ni4, Ni5 and Ni6, a coarser mesh of k-points may change the gradient by up to a quarter, or by 0.04 × 10²¹ V/m² where it is small.", "The remaining notes are on the crystal's structure and ground state.", "The magnetic order is undecided, since the lowest states are too close to rank with confidence."]}, "run_times": {"this_property": ["Our DFT code, r²SCAN single point with electric field gradients, 2 runs (20 atoms, spin-polarised): 1.7 min (392 k-points) and 4.6 min (900 k-points) on 16 vCPUs (Intel Xeon).", "Our DFT code, r²SCAN single point (20 atoms, 1,024 k-points, spin-polarised): 5.0 min on 16 vCPUs (Intel Xeon).", "Together these used 3.0 vCPU-hours."]}}